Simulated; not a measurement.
{"formula": "C22H28CoN2O10", "space_group": "P-1", "property": "magnetic ordering temperature, exchange couplings and magnons", "method": {"name": "r²SCAN+rVV10 fit to collinear orders' energies, with a classical Monte Carlo", "program": "The DFT code and UppASD 6.0.2", "known_error": "On insulators in our tests, it came within a quarter of the measured ordering temperature for 8 of 17, and was mostly too high."}, "notes": ["These values belong to the calculated collinear order, which may well not be the real one, and another order would have others.", "The couplings are from the energies of collinear orders, with the relaxed crystal held. 14 runs were made, in cells of up to 126 atoms. The k-meshes have 12 points.", "The model leaves out anisotropy, which can hold a collinear order against a small gain.", "The Curie–Weiss temperature is much rougher than an ordering temperature, and can have the wrong sign where couplings compete.", "A coupling's neighbours are the number of such pairs that an atom of its first site has, on average.", "With the same couplings, quantum spins S would have mean-field and Curie–Weiss temperatures (S + 1)/S times as large as these classical ones.", "The remaining notes are on the crystal's structure and ground state.", "Without a U, the gap in r²SCAN+rVV10 of a compound with moments on an open d shell can be several times too narrow.", "r²SCAN+rVV10 can choose the wrong magnetic order, or give one to a crystal that really has none."], "caution": "Some of these results are doubtful; see the notes after them.", "values": {"curie_temperature_K": null, "mean_field_temperature_K": null, "curie_weiss_temperature_K": -0.25, "model_keeps_the_order": false, "magnon_bandwidth_meV": null, "mean_spins_with_what_they_induce_μB": {"Co": 3.0}, "chief_couplings": [{"pair": "Co–Co", "distance_Å": 6.94, "neighbours": 2, "J_meV": -0.03}, {"pair": "Co–Co", "distance_Å": 8.82, "neighbours": 2, "J_meV": -0.01}, {"pair": "Co–Co", "distance_Å": 9.04, "neighbours": 2, "J_meV": 0.0}]}, "structure": {"cell": {"a": 6.943, "b": 8.822, "c": 10.619, "alpha": 75.82, "beta": 73.65, "gamma": 68.79}, "sites": [["N", "2i", 0.1025, 0.2202, 0.9336], ["H", "2i", 0.022, 0.9173, 0.3833], ["H", "2i", 0.1295, 0.2622, 0.4268], ["H", "2i", 0.1253, 0.7272, 0.7013], ["H", "2i", 0.1714, 0.7335, 0.2104], ["H", "2i", 0.196, -0.0178, 0.54], ["H", "2i", 0.1892, 0.9422, 0.7608], ["H", "2i", 0.2771, 0.4914, 0.3809], ["H", "2i", 0.3376, 0.5785, 0.8697], ["H", "2i", 0.3443, 0.9464, 0.3196], ["H", "2i", 0.3664, 0.9013, 0.8401], ["H", "2i", 0.3896, 0.2532, 0.5836], ["H", "2i", 0.4447, 0.3248, 0.0386], ["H", "2i", 0.4146, 0.6531, 0.5121], ["H", "2i", 0.5101, 0.3393, 0.6633], ["Co", "1a", 0, 0, 0], ["C", "2i", 0.0431, 0.3555, 0.8407], ["C", "2i", 0.0623, 0.6262, 0.718], ["C", "2i", 0.0805, 0.3673, 0.3515], ["C", "2i", 0.1061, 0.6336, 0.2309], ["C", "2i", 0.1279, 0.4883, 0.8149], ["C", "2i", 0.1646, 0.498, 0.3251], ["C", "2i", 0.2415, 0.2149, 0.9998], ["C", "2i", 0.2755, 0.4768, 0.8875], ["C", "2i", 0.293, 0.066, 0.1038], ["C", "2i", 0.3332, 0.3395, 0.9796], ["C", "2i", 0.4628, 0.727, 0.4178], ["O", "2i", 0.1287, 0.0413, 0.6164], ["O", "2i", 0.2139, 0.955, 0.1118], ["O", "2i", 0.2304, 0.8856, 0.8471], ["O", "2i", 0.2969, 0.8794, 0.4054], ["O", "2i", 0.4076, 0.059, 0.1793]], "relaxed_in": "r²SCAN+rVV10", "starting_structure": "a measured one from the Crystallography Open Database"}, "ground_state": {"method": "r²SCAN+rVV10", "program": "dft", "energy_above_hull_meV_per_atom": 142, "magnetic_order": "ferromagnetic", "kind_of_order_is_decided_in_this_method": false}, "notes_on_the_results": {"notes": ["They are fitted to E = −Σ J e·e over pairs of unit vectors, so a positive J favours parallel spins. There are 4 couplings, out to 10.6 Å, which take in those of longer bonds. Of the couplings, 1 is too small to tell from none, and taken as none. The fit misses the energies by 0.00 meV per spin, where those energies span 0.07 meV per spin. One of the orders lies 0.07 meV per spin below the calculated order.", "All of one atom's couplings add up to: Co −0.06 meV.", "Cooled in UppASD, the model ends in a spiral or canted state, 0.07 meV per spin below this order. In that state the Co–Co pairs at 6.94 Å that are parallel in this order have a mean cosine of −1.00, and the Co–Co pairs at 8.82 Å that are parallel in this order have a mean cosine of −1.00.", "In a classical Monte Carlo (UppASD) the cooled state orders at 0.10 K, against 0.27 K in mean field. Since that state isn't the collinear order that was calculated, neither of its temperatures is given as a value. In one direction its order has next to no stiffness, since its layers or chains are hardly coupled or since couplings cancel, and a lone layer or chain of such spins never quite orders. So the Monte Carlo's figure is only an estimate: the temperature at which the order spreads across the finite sample that was simulated, or across one of its layers. Whether and where the real crystal orders would depend on its anisotropy and on quantum fluctuations, which are left out.", "The remaining notes are on the crystal's structure and ground state.", "Its volume ends 8% smaller than in the measured structure from which it began. The calculation leaves out thermal and zero-point expansion.", "The magnetic order is undecided, since the lowest states are too close to rank with confidence."]}, "run_times": {"this_property": ["r²SCAN+rVV10 single point, 14 runs (126 atoms, 12 k-points, spin-polarised): 23 to 94 s each on 16 vCPUs, summing to 11 min.", "UppASD, classical Heisenberg Monte Carlo temperature scan with the model's ground state (1 spin and 3 couplings per cell, supercells of some thousands of spins): 52 s on 16 vCPUs (AMD EPYC).", "Together these used 3.1 vCPU-hours."]}}